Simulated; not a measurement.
{"subject": "Diffusion of the Mo interstitial along the coincidence interface of tetragonal MoSi2(110) with O-terminated α-quartz SiO2(0001)", "series": ["Interstitials diffusing along the coincidence interface of tetragonal MoSi2(110) with O-terminated α-quartz SiO2(0001), in which the moving element changes", "Diffusion of the Mo interstitial along interfaces of MoSi2 (C11b), in which the liner or cap changes"], "method": "Plane-wave PAW r²SCAN, at a cutoff of 540 eV, with no spin–orbit coupling, zero-point energy, tunnelling or entropy. The periodic cell has 260 sites and one defect, 13.6 Å from its images. Its size is fixed, as are the atoms at its second interface, 11.6 Å away. The perfect crystal's cell has 81 sites, and meshes that are about as dense. A learned potential proposed the defect's forms and the hops between them, some of several atoms at once, from 4.5 Å into the MoSi2, where heights are negative, to 1.0 Å beyond the interface. An optimiser of ours then relaxed on r²SCAN's forces the forms that might be lowest, and the forms and saddles of the lowest routes, aiming at 0.03 eV/Å, on 2 k-points and with a Gaussian smearing of 0.25 eV. Those runs had no spin. Hops in which atoms pass from site to site in a ring round the cell, or that take an antisite about half its width from the rest of the defect, were left out. Each relaxed hop was traced from end to end, in steps that move no atom by more than about 1 Å, so a short one may have no points but its ends and its top. No frequencies were calculated. Each energy is a single point on 16 k-points, with a search for lower electronic states, extrapolated from a smearing of 0.15 eV. There the program solves a few k-points and interpolates to the rest, and the search's trials take a coarser mesh. The other methods are such single points on r²SCAN's deciding structures, on 16 k-points, scaled to their own volume of MoSi2: PBEsol (510 eV, lengths × 0.9978) and RPBE (510 eV, lengths × 1.0101). Lengths, charges and moments are r²SCAN's. A route is a chain of hops that carries the defect on without end, at least partly along the named direction, and its migration barrier is its highest point over that defect's lowest form. Forms with Mo on the other element's site, beside an extra atom of that, were sought too, and a barrier counts from one if it's lowest. Hops to them weren't sought systematically, though any that turned up count, and that atom wasn't followed away. The clean interface has the crystal's composition, and a strongly bound defect may mean that a real one doesn't. Each migration barrier counts from the lowest state in its own cell, so where the interface binds the mover it can have a higher one than the crystal and still carry more.", "known_errors": "In random cases without a gap, a second search, twice as hard and on another potential, changed the easiest direction's value by 0.03 eV on average (2% of the mean value), and by over 0.1 eV in 4 of 32, and the other direction's by 0.02 eV on average (1% of the mean value), and by over 0.1 eV in 3 of 32. In tests, mostly of metals' grain boundaries, a new search in a cell of about twice the area changed the easiest direction's value by 0.15 eV on average (8% of the mean value), and by over 0.1 eV in 7 of 12, and the other direction's by 0.13 eV on average (6% of the mean value), and by over 0.1 eV in 3 of 11. One ordered boundary or interface at 0 K isn't a real one, which is more disordered and has many routes.", "lab_check": "This sort missed its lab check, of activation energies along wires' interfaces. Differences between liners or caps were off by 0.39 eV, or 128% of their measured size. Real liners and caps are often amorphous, and ours are crystals.", "clean_interface": {"method": "r²SCAN", "surface_cells_of_wire_and_partner": [9, 7], "angle_between_their_shortest_lattice_vectors_deg": 19.0, "wire_strain_percent": 0, "partner_principal_strains_percent": [4.4, 4.0], "wire_thickness_A": 11.6, "partner_thickness_A": 11.3, "wire_atoms_in_a_full_layer": 27, "wire_atoms_added_at_the_interface": 6, "wires_outer_layers": [{"atoms": 6, "spacing_from_the_partners_first_layer_A": 0.84}, {"atoms": 27, "spacing_from_the_partners_first_layer_A": 2.99}], "pairs_across_the_interface": {"Mo-O": {"shortest_A": 1.95, "within_2.64_A": {"pairs_per_nm2": 2.5, "mean_A": 2.26}}, "Mo-Si": {"shortest_A": 3.43}, "Si-O": {"shortest_A": 1.62, "within_2.12_A": {"pairs_per_nm2": 7.5, "mean_A": 1.64}}, "Si-Si": {"shortest_A": 2.95}}, "work_of_parting_one_layer_within_the_wire_J_m2": 3.98, "partner": "Every layer of it has distorted, by 0.36 to 0.96 Å.", "found_by": "learned potentials' searches over translations and the number of the wire's formula units, with the lowest forms relaxed in r²SCAN. The orientation and termination were chosen, and the interface was kept sharp.", "antisites": "The clean interface already has Mo on a site of the crystal's Si (1.3 Å from the plane). Sites here are named by their atoms in the clean cell. So a guest or vacancy in such an atom's place is really on the other sublattice, and its binding includes that antisite's removal, while the other element in its place restores the crystal's order."}, "in_the_perfect_crystal": [{"defect": "the Mo interstitial", "searched": {"PET-MAD": {"starts": 139, "forms": 4, "paths": 960}, "r²SCAN": {"forms": 5, "paths": 8, "further_tops_looked_at": 8}}, "forms": [{"form": "A", "atoms_between_sites": ["Mo", "Si"], "Mo_atom_farthest_off_a_site": {"neighbours_A": {"Si": [2.34, 2.35, 2.35, 2.38, 2.76], "Mo": [2.48, 2.48, 2.82]}, "next_atom_beyond_those_A": 3.3, "Voronoi_volume_A3": 13.0, "from_the_nearest_Mo_site_A": 2.22}, "host_atoms_well_off_their_sites": 2, "over_the_lowest_form_eV": {"r²SCAN": 0.0}}, {"form": "B", "antisites": ["Mo on Si"], "atoms_between_sites": ["Si", "Si"], "Mo_atom_farthest_off_a_site": {"neighbours_A": {"Si": [2.49, 2.56, 2.76, 2.76, 2.9, 2.9, 2.97], "Mo": [2.59, 2.59, 2.77, 2.77, 2.97]}, "next_atom_beyond_those_A": 3.25, "Voronoi_volume_A3": 14.7, "from_the_nearest_Mo_site_A": 2.31}, "host_atoms_well_off_their_sites": 2, "over_the_lowest_form_eV": {"r²SCAN": 0.96}}, {"form": "C", "antisites": ["Mo on Si"], "atoms_between_sites": ["Si"], "Mo_atom_farthest_off_a_site": {"neighbours_A": {"Mo": [2.57, 2.75, 2.75, 2.76, 2.76], "Si": [2.57, 2.58, 2.62, 2.63, 2.63, 2.63, 2.7, 3.21, 3.22]}, "next_atom_beyond_those_A": 4.05, "Voronoi_volume_A3": 13.3, "from_the_nearest_Mo_site_A": 2.49, "moment_muB": 0.65}, "host_atoms_well_off_their_sites": 2, "over_the_lowest_form_eV": {"r²SCAN": 0.97}}, {"form": "D", "atoms_between_sites": ["Mo", "Si", "Si"], "Mo_atom_farthest_off_a_site": {"neighbours_A": {"Si": [2.11, 2.11, 2.63, 2.63, 2.63, 2.63], "Mo": [2.49, 2.49]}, "next_atom_beyond_those_A": 3.17, "Voronoi_volume_A3": 12.2, "from_the_nearest_Mo_site_A": 2.26, "Bader_charge_e": -0.87}, "host_atoms_well_off_their_sites": 1, "over_the_lowest_form_eV": {"r²SCAN": 1.38}}], "main_hops": [{"hop": 1, "between_forms": ["A", "A"], "atoms_that_move_A": [["Si", 1.44], ["Si", 1.44], ["Mo", 1.35]], "Si_at_the_top": {"neighbours_A": {"Mo": [2.27, 2.42, 2.42, 2.51], "Si": [2.35, 2.35, 2.54, 2.74]}, "next_atom_beyond_those_A": 3.19, "Voronoi_volume_A3": 12.5, "Bader_charge_e": 0.15}, "top_over_its_two_ends_eV": {"r²SCAN": [0.81, 0.81]}, "top_over_the_lowest_form_eV": {"r²SCAN": 0.81}}, {"hop": 2, "between_forms": ["A", "A"], "atoms_that_move_A": [["Si", 1.93], ["Mo", 1.31]], "Si_at_the_top": {"neighbours_A": {"Mo": [2.12, 2.17], "Si": [2.25]}, "next_atom_beyond_those_A": 2.54, "Voronoi_volume_A3": 11.7, "Bader_charge_e": 0.57}}], "lowest_route_in_any_direction": {"hops_in_a_repeat": 3, "repeat_A": 3.2, "highest_hop": 2}}], "at_the_interface": [{"defect": "the Mo interstitial", "searched": {"PET-OMAT": {"starts": 396, "forms": 95, "paths": 551}, "r²SCAN": {"forms": 28, "further_tops_looked_at": 11}}, "forms": [{"form": "A", "atoms_between_sites": ["Mo"], "Mo_atom_farthest_off_a_site": {"height_A": 0.18, "neighbours_A": {"O": [2.03, 2.37], "Si": [2.34, 2.38, 2.39]}, "next_atom_beyond_those_A": 2.86, "Voronoi_volume_A3": 16.6, "from_the_nearest_Mo_site_A": 2.83, "Bader_charge_e": 0.31, "moment_muB": 0.22}, "host_atoms_well_off_their_sites": 1, "over_the_lowest_form_eV": {"r²SCAN": 0.0}}, {"form": "B", "atoms_between_sites": ["Mo", "Mo"], "Mo_atom_farthest_off_a_site": {"height_A": 0.36, "neighbours_A": {"O": [1.9, 1.98], "Mo": [2.24]}, "next_atom_beyond_those_A": 2.55, "Voronoi_volume_A3": 17.5, "from_the_nearest_Mo_site_A": 1.43, "Bader_charge_e": 1.05, "moment_muB": 0.28}, "host_atoms_well_off_their_sites": 1, "over_the_lowest_form_eV": {"r²SCAN": 0.02}}, {"form": "C", "atoms_between_sites": ["Mo", "Mo", "O"], "Mo_atom_farthest_off_a_site": {"height_A": 0.32, "neighbours_A": {"O": [1.93, 2.03], "Mo": [2.23]}, "next_atom_beyond_those_A": 2.59, "Voronoi_volume_A3": 16.0, "from_the_nearest_Mo_site_A": 1.38, "Bader_charge_e": 1.07, "moment_muB": 0.55}, "host_atoms_well_off_their_sites": 2, "over_the_lowest_form_eV": {"r²SCAN": 0.07}}, {"form": "D", "atoms_between_sites": ["Mo"], "Mo_atom_farthest_off_a_site": {"height_A": 0.11, "neighbours_A": {"Si": [2.38, 2.41, 2.7], "Mo": [2.44], "O": [2.48, 2.8]}, "next_atom_beyond_those_A": 3.14, "Voronoi_volume_A3": 16.8, "from_the_nearest_Mo_site_A": 2.57, "Bader_charge_e": 0.19}, "host_atoms_well_off_their_sites": 1, "over_the_lowest_form_eV": {"r²SCAN": 0.12}}, {"form": "E", "atoms_between_sites": ["Mo"], "Mo_atom_farthest_off_a_site": {"height_A": -0.05, "neighbours_A": {"Si": [2.31, 2.43, 2.5, 2.51, 2.87], "O": [2.32, 2.4], "Mo": [2.49]}, "next_atom_beyond_those_A": 3.32, "Voronoi_volume_A3": 15.1, "from_the_nearest_Mo_site_A": 2.39, "Bader_charge_e": 0.23}, "host_atoms_well_off_their_sites": 1, "over_the_lowest_form_eV": {"r²SCAN": 0.18}}, {"form": "F", "atoms_between_sites": ["Mo"], "Mo_atom_farthest_off_a_site": {"height_A": 0.08, "neighbours_A": {"O": [2.35, 2.42], "Si": [2.39, 2.43, 2.55], "Mo": [2.51]}, "next_atom_beyond_those_A": 3.19, "Voronoi_volume_A3": 17.3, "from_the_nearest_Mo_site_A": 2.61, "Bader_charge_e": 0.31}, "host_atoms_well_off_their_sites": 1, "over_the_lowest_form_eV": {"r²SCAN": 0.32}}, {"form": "G", "atoms_between_sites": ["Mo"], "Mo_atom_farthest_off_a_site": {"height_A": 0.11, "neighbours_A": {"O": [2.2], "Mo": [2.4, 2.7], "Si": [2.41, 2.6]}, "next_atom_beyond_those_A": 2.99, "Voronoi_volume_A3": 18.0, "from_the_nearest_Mo_site_A": 2.34, "Bader_charge_e": 0.42}, "host_atoms_well_off_their_sites": 1, "over_the_lowest_form_eV": {"r²SCAN": 0.41}}, {"form": "H", "atoms_between_sites": ["Mo"], "Mo_atom_farthest_off_a_site": {"height_A": 0.14, "neighbours_A": {"O": [2.19, 2.24, 2.5], "Si": [2.29, 2.4, 2.49, 2.73]}, "next_atom_beyond_those_A": 2.92, "Voronoi_volume_A3": 14.1, "from_the_nearest_Mo_site_A": 2.93, "Bader_charge_e": 0.27, "moment_muB": 0.53}, "host_atoms_well_off_their_sites": 1, "over_the_lowest_form_eV": {"r²SCAN": 0.53}}], "main_hops": [], "lowest_route_along_[-111]": "None was finished.", "lowest_route_along_the_normal_to_[-111]": "None was finished."}], "no_result": "These searches give no migration barrier along the interface.", "run_times": ["search for forms and paths on the learned potential PET-OMAT (261 atoms): 22,060 s on 16 vCPUs (AMD EPYC).", "r²SCAN relaxations of forms, paths and saddles in the DFT code, 28 runs (261 atoms): 703 to 7,008 s each on 16 vCPUs (AMD EPYC, AMD EPYC 9755, Intel Xeon, Intel Xeon 6975P-C, Intel Xeon Platinum 8488C).", "search for forms and paths on the learned potential PET-OMAT, 6 runs (261 atoms): 1,760 to 6,086 s each on 8 vCPUs (AMD EPYC, Intel Xeon).", "r²SCAN single point, with a search for lower electronic states, in the DFT code, 9 runs (260 to 261 atoms): 81 to 145 s each on one H100.", "PBEsol stresses of the perfect crystal, for its lattice, in the DFT code (3 atoms): 20 s on 16 vCPUs (AMD EPYC).", "PBEsol single point, with a search for lower electronic states, in the DFT code, 2 runs (261 atoms): 35 to 48 s each on one H100.", "RPBE stresses of the perfect crystal, for its lattice, in the DFT code (3 atoms): 19 s on 16 vCPUs (AMD EPYC).", "RPBE single point, with a search for lower electronic states, in the DFT code, 2 runs (261 atoms): 40 to 47 s each on one H100.", "PBEsol single point, with a search for lower electronic states, in the DFT code (260 atoms): 483 s on 32 vCPUs (Intel Xeon).", "RPBE single point, with a search for lower electronic states, in the DFT code (260 atoms): 374 s on 32 vCPUs (AMD EPYC).", "search for forms and paths on the learned potential PET-MAD, 10 runs (82 atoms): 65 to 1,693 s each on 8 vCPUs (AMD EPYC, Intel Xeon).", "r²SCAN relaxations of forms, paths and saddles in the DFT code, 17 runs (82 atoms): 113 to 3,544 s each on 8 vCPUs (AMD EPYC, AMD EPYC 9755, Intel Xeon).", "r²SCAN single point, with a search for lower electronic states, in the DFT code, 7 runs (81 to 82 atoms): 261 to 888 s each on 8 vCPUs (AMD EPYC, Intel Xeon).", "PBEsol single point, with a search for lower electronic states, in the DFT code, 3 runs (81 to 82 atoms): 253 to 289 s each on 8 vCPUs (AMD EPYC, Intel Xeon).", "RPBE single point, with a search for lower electronic states, in the DFT code, 3 runs (81 to 82 atoms): 227 to 383 s each on 8 vCPUs (AMD EPYC, Intel Xeon)."]}